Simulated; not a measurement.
{"formula": "Co2SiO4", "space_group": "Pnma", "property": "the elastic constants, and the bulk, shear and Young's moduli, in a hybrid", "method": {"name": "small strains in a hybrid, starting from the crystal as relaxed in PBE0", "program": "dft", "run_in": "PBE0", "as_run": ["The DFT code strained the relaxed crystal in PBE0. Its stresses aren't corrected for its coarse k-mesh, since r²SCAN may not hold this insulator's state."], "in_general": "The crystal is strained slightly along each independent direction, in the hybrid that relaxed it and its own magnetic order. Each cell's atoms are relaxed on a coarse k-mesh, and r²SCAN's change of stress on a fine one corrects for that, except in a magnetic or correlated insulator, or where a strain nearly closes r²SCAN's gap. The moduli are Hill's means at 0 K. The DFT code relaxes the crystal and each strained cell's atoms, and gives the stresses. Our own scripts combine them and fit the constants."}, "notes": ["The DFT code strained the relaxed crystal in PBE0. Its stresses aren't corrected for its coarse k-mesh, since r²SCAN may not hold this insulator's state."], "values": {"bulk_modulus_in_GPa": 147, "shear_modulus_in_GPa": 65, "Young's_modulus_in_GPa": 170}, "structure": {"cell": {"a": 10.285, "b": 6.009, "c": 4.782}, "sites": [["Co", "4a", 0, 0, 0], ["Co", "4c", 0.2245, 0.25, 0.4927], ["Si", "4c", 0.406, 0.25, 0.9269], ["O", "4c", 0.0524, 0.25, 0.7151], ["O", "4c", 0.4077, 0.25, 0.2661], ["O", "8d", 0.1629, 0.5335, 0.2806]], "relaxed_in": "PBE0", "starting_structure": "a measured one from the Crystallography Open Database"}, "notes_on_the_results": {"notes": ["Elastic constants in GPa (atoms relaxed under strains of about 1%, x along a and y in the plane of a and b, averaged over magnetic domains): C₁₁ = 201, C₁₂ = 99.4, C₁₃ = 101, C₂₂ = 230, C₂₃ = 103, C₃₃ = 305, C₄₄ = 67.2, C₅₅ = 65.9, C₆₆ = 52.9.", "A polycrystal, by Hill's mean: bulk modulus 147 GPa, shear modulus 65.0 GPa, Young's modulus 170 GPa, Poisson's ratio 0.31."]}, "run_times": {"this_calculation": ["PBE0 relaxation in a fixed cell for the elastic constants, 13 runs (28 atoms, 18 k-points, spin-polarised): from 2.4 min to 8.6 min (both of those: 5 steps) on 16 vCPUs, summing to 54 min."]}}